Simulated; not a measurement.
{"formula": "Ru2FeGa", "space_group": "Fm-3m", "property": "magnetic ground state among collinear orders", "method": {"name": "r²SCAN", "program": "dft", "known_error": "On metals of V to Ni other than oxides and halides in our tests, it told rightly whether a magnet has a net moment or is an antiferromagnet in 82 of 96, made strong magnets' net moments 14% too large on average, and gave moments to 13 of 22 that have no magnetic order. Its competing phases and elements may have used one too. Put on one zero, their energies agreed within 0.13 meV per atom in nine of ten, but about one magnetic run in fifty ended in another state."}, "notes": ["The moments are spins alone, and a site's is that within a sphere whose radius is about 0.4 of its atom's shortest bond.", "Plain r²SCAN's moments in the antiferromagnetic metals that we tested were about right where the measured ones are large, but 1 to 2 μB too high where those are about 2 μB or less. Plain r²SCAN also gives moments, small or large, to many metals that have no magnetic order."], "caution": "Some of these results are doubtful; see the notes after them.", "structure": {"cell": {"a": 5.952}, "sites": [["Ru", "8c", 0.25, 0.25, 0.25], ["Fe", "4a", 0, 0, 0], ["Ga", "4b", 0.5, 0.5, 0.5]], "relaxed_in": "r²SCAN", "starting_structure": "a calculated one from the Materials Project"}, "values": {"magnetic_order": "antiferromagnetic", "kind_of_order_is_decided_in_this_method": true, "net_moment_μB_per_formula_unit": 0.0, "site_moments_μB": {"Ru": [0.26, -0.26], "Fe": [3.1, -3.1]}, "list_of_orders": [{"order": "the ground state's order (spins opposed in half of the Fe–Fe pairs at 4.21 Å and all at 5.95 Å)", "energy_meV_per_magnetic_atom": -38}, {"order": "parallel spins", "energy_meV_per_magnetic_atom": 0}, {"order": "spins opposed in 2/3 of the Fe–Fe pairs at 4.21 Å and none at 5.95 Å", "energy_meV_per_magnetic_atom": 92}, {"order": "spins opposed in 2/3 of the Fe–Fe pairs at 4.21 Å and 1/3 at 5.95 Å", "energy_meV_per_magnetic_atom": 102}]}, "ground_state": {"method": "r²SCAN", "program": "dft", "energy_above_hull_meV_per_atom": 0}, "notes_on_the_results": {"notes": ["By their coarse meshes of k-points, the list's energies can be several meV off.", "Spins are opposed in half of the Fe–Fe pairs at 4.21 Å and in all at 5.95 Å. The spins form alternating (111) layers, 3.4 Å apart.", "This is the lowest state found from five collinear starts. The list's distances and energies, per Fe, are from rougher runs with fewer k-points, on the structure relaxed from parallel spins. With the two compared states relaxed and with the full k-points, this state lies 44 meV per Fe below parallel spins. The list leaves out the state without moments, which lies at +1588.", "In its magnetic order, a distortion strains the crystal by up to 0.2%, which is averaged out in the structure that is given."]}}